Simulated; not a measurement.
{"formula": "ScMgPdIn", "space_group": "F-43m", "property": "band gap", "method": {"name": "HSE06, without phonons or spin–orbit coupling", "program": "dft", "known_error": "In our tests HSE06 closed several narrow gaps, of up to 0.3 eV, and an optical one of 0.75 eV. A zero can also be false where the real crystal has a lower symmetry."}, "caution": "Some of these results are doubtful; see the notes after them.", "structure": {"cell": {"a": 6.667}, "sites": [["Sc", "4a", 0, 0, 0], ["Mg", "4c", 0.25, 0.25, 0.25], ["Pd", "4d", 0.75, 0.75, 0.75], ["In", "4b", 0.5, 0.5, 0.5]], "relaxed_in": "r²SCAN", "starting_structure": "a calculated one from the Open Quantum Materials Database"}, "values": {"band_gap_eV": 0.0, "band_gap_with_spin_orbit_eV": null}, "ground_state": {"method": "r²SCAN", "program": "dft", "energy_above_hull_meV_per_atom": 89, "band_gap_eV": 0.0, "magnetic_order": "none"}, "notes_on_the_results": {"notes": ["The valence and conduction bands overlap, by at least 0.54 eV.", "With spin–orbit coupling a gap may open where bands touch or cross.", "HSE06 with spin–orbit coupling wasn't run, since so plain a metal would have no gap with it either."]}, "run_times": {"this_property": ["HSE06 single point with band energies (4 atoms, 6×6×6 k-mesh, bands at 2 k-points): 19 s on 16 vCPUs (Intel Xeon)."]}}